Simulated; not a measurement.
{"formula": "Cs2MoCl6", "space_group": "Fm-3m", "property": "band gap", "method": {"name": "HSE06, without phonons or spin–orbit coupling", "program": "dft", "known_error": "In our one test on a magnet of a 4d or 5d metal HSE06's gap was about 2 eV wider than the measured one, and in 44 magnetic insulators of 3d metals it missed by 0.7 eV on average."}, "notes": ["Those differ slightly, which adds to the error of any difference between the runs, and can by itself fail a check.", "The least direct gap is taken within one spin.", "An atomic sphere holds only a third to three quarters of a 4d or 5d ion's spin.", "The remaining notes are on the crystal's structure and ground state.", "r²SCAN+U+rVV10 can choose the wrong magnetic order, or give one to a crystal that really has none."], "caution": "The crystal's structure or ground state is in some doubt; see the notes after the results.", "structure": {"cell": {"a": 10.196}, "sites": [["Cs", "8c", 0.25, 0.25, 0.25], ["Mo", "4a", 0, 0, 0], ["Cl", "24e", 0.2356, 0, 0]], "relaxed_in": "r²SCAN+U+rVV10 (U = 2.7 eV on Mo)", "starting_structure": "a measured one from the Crystallography Open Database"}, "values": {"band_gap_eV": 1.46, "gap_type": "indirect", "valence_top_at": "X", "conduction_bottom_at": "Γ", "least_direct_gap_eV": 1.65, "least_direct_gap_at": "X", "sizes_of_the_largest_moments_within_atomic_spheres_μB": {"Mo": 1.4}}, "ground_state": {"method": "r²SCAN+U+rVV10", "program": "dft", "energy_above_hull_meV_per_atom": 0, "band_gap_eV": 1.2, "magnetic_order": "ferromagnetic", "kind_of_order_is_decided_in_this_method": false}, "notes_on_the_results": {"notes": ["Both edges belong to the majority spin.", "The remaining notes are on the crystal's structure and ground state.", "The magnetic order is undecided, since the lowest states are too close to rank with confidence. The spins lie 7.2 Å or more apart and hardly couple, so they would be paramagnetic at all but the lowest temperatures.", "The gap depends on the order: in r²SCAN+U+rVV10 and on the same k-points, another state, with opposed spins and no net moment, has a gap that is 0.14 eV wider.", "The gap in r²SCAN+U+rVV10 may be too narrow, but a U on Mo or W can also open a gap in a crystal that is really a metal."]}, "run_times": {"this_property": ["HSE06 single point with band energies (9 atoms, 3×3×3 k-mesh, bands at 3 k-points, spin-polarised): 19 s on 16 vCPUs (AMD EPYC).", "PBEsol+U single point, 2 runs (9 atoms, 2×2×2 k-mesh, spin-polarised): 5 to 6 s each on 4 vCPUs (AMD EPYC).", "PBEsol+U search for the lowest filling of the orbitals (9 atoms, 2×2×2 k-mesh, spin-polarised, light settings): 26 s on 4 vCPUs (AMD EPYC).", "HSE06 single point with band energies (9 atoms, 3×3×3 k-mesh, bands at 3 k-points, spin-polarised): 67 s on 16 vCPUs (AMD EPYC).", "Together these used 25 vCPU-minutes."]}}